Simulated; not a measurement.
{"formula": "Hf5ZrZn6", "space_group": "Immm", "property": "relaxed structure and formation energy", "method": {"name": "r²SCAN", "program": "dft", "known_error": "On alloys and other crystals with few anions or none in our tests, it missed measured formation enthalpies by 0.05 eV per atom and volumes by 1.5% on average. Its competing phases and elements may have used any of our builds. Put on one zero, their energies agreed within 0.13 meV per atom in nine of ten, but about one magnetic run in fifty ended in another state."}, "notes": ["A learned potential took the relaxation's first steps, and DFT finished it. No distortion of lower symmetry was looked for, except any that an order of spins or orbitals brings, so the crystal may be unstable against one.", "The values with spin–orbit coupling rest on a further run, with no atom moved. All the others leave it out.", "The hull is built from a list of measured and predicted phases of these elements, in the same method. Most of those were relaxed by a learned potential and then loosely by DFT, which in a few left the potential's cell as it was.", "In our tests the cohesive energies of 22 transition metals missed by 0.4 eV per atom on average, and a compound carries its elements' errors in proportion.", "The states at the Fermi level are averaged over about 0.1 eV.", "A label such as Hf1 counts that element's sites, in the structure's order.", "The formation energy is relative to hcp Hf, ω-Zr (lower in r²SCAN than its usual form) and hcp Zn.", "Our list of phases has no other structure of this formula, so none was compared."], "structure": {"cell": {"a": 4.648, "b": 6.571, "c": 13.944}, "sites": [["Hf", "2a", 0, 0, 0], ["Hf", "4i", 0, 0, 0.3347], ["Hf", "4j", 0.5, 0, 0.1672], ["Zr", "2d", 0.5, 0, 0.5], ["Zn", "4h", 0, 0.2553, 0.5], ["Zn", "8l", 0, 0.2474, 0.1679]], "relaxed_in": "r²SCAN", "before_relaxation": {"source": "a calculated one from the Alexandria database", "space_group": "Immm", "cell": {"a": 4.687, "b": 6.601, "c": 14.048}, "sites": [["Hf", "2a", 0, 0, 0], ["Hf", "4i", 0, 0, 0.3348], ["Hf", "4j", 0.5, 0, 0.1673], ["Zr", "2d", 0.5, 0, 0.5], ["Zn", "4h", 0, 0.2552, 0.5], ["Zn", "8l", 0, 0.2475, 0.1678]]}}, "values": {"formation_energy_eV_per_atom": -0.25, "energy_above_hull_meV_per_atom": 17, "cohesive_energy_eV_per_atom": 4.11, "band_gap_eV": 0.0, "states_at_fermi_level_per_eV_per_atom": 0.22, "unenhanced_sommerfeld_coefficient_mJ_per_K2_per_mol_of_atoms": 0.51, "density_g_per_cm3": 10.73, "volume_Å3_per_atom": 17.74, "magnetic_order": "none", "formation_energy_with_spin_orbit_eV_per_atom": -0.251, "band_gap_with_spin_orbit_eV": 0.0, "dimensions_of_bonding": 3, "is_polar": false, "nearest_neighbours_Å": {"Hf–Zn": 2.83, "Zr–Zn": 2.87}, "neighbours": {"Hf1": "8 Zn (4 at 2.83 and 4 at 2.85 Å), 2 Zr at 3.29 Å and 4 Hf at 3.29 Å", "Hf2": "8 Zn (2 at 2.84, 2 at 2.85 and 4 at 2.86 Å), 2 Zr at 3.27 Å and 4 Hf at 3.29 Å", "Hf3": "8 Zn (2 at 2.83 and 6 at 2.84 Å) and 6 Hf at 3.29 Å", "Zr": "8 Zn at 2.87 Å and 6 Hf (4 at 3.27 and 2 at 3.29 Å)", "Zn1": "6 Hf (4 at 2.83 and 2 at 2.85 Å), 2 Zr at 2.87 Å and 6 Zn (1 at 3.22, 4 at 3.30 and 1 at 3.35 Å)", "Zn2": "7 Hf (4 at 2.84, 1 at 2.85 and 2 at 2.86 Å), 1 Zr at 2.87 Å and 6 Zn at 3.25 to 3.32 Å"}, "lowest_mixture_of_other_formulas": [{"formula": "Hf6Zn7", "space_group": "R-3m", "share_of_atoms": 0.406, "formation_energy_eV_per_atom": -0.256, "structure_is_from": "OQMD"}, {"formula": "Hf2Zn", "space_group": "I4/mmm", "share_of_atoms": 0.344, "formation_energy_eV_per_atom": -0.202, "structure_is_from": "the Materials Project"}, {"formula": "ZrZn2", "space_group": "Fd-3m", "share_of_atoms": 0.25, "formation_energy_eV_per_atom": -0.374, "structure_is_from": "the Materials Project"}], "energy_above_that_mixture_meV_per_atom": 17}, "notes_on_the_results": {"notes": ["No lower state came from starting with parallel spins."]}, "run_times": {"relaxation_and_ground_state": ["The learned potential PET-MAD, first guess at the structure, which DFT may not use (12 atoms): 12 s on 4 vCPUs (AMD EPYC).", "r²SCAN single point, 4 runs (12 atoms): from 14 s (144 k-points, light settings) to 25 s (144 k-points, spin-polarised, light settings) on 4 vCPUs (AMD EPYC), summing to 80 s.", "r²SCAN single point (12 atoms, 432 k-points): 12 s on 16 vCPUs (AMD EPYC).", "r²SCAN relaxation, 2 runs (12 atoms, 4 steps): 11 s (432 k-points) and 13 s (200 k-points) on 16 vCPUs (AMD EPYC).", "r²SCAN single point with band energies (12 atoms, 192 k-points, bands at 175 k-points): 19 s on 16 vCPUs (AMD EPYC).", "r²SCAN single point with density of states (12 atoms, 135 k-points, 1,080-point k-mesh for the density of states): 14 s on 16 vCPUs (AMD EPYC).", "r²SCAN+SOC single point with density of states (12 atoms, 135 k-points, 1,080-point k-mesh for the density of states): 57 s on 16 vCPUs (AMD EPYC).", "Together these used 40 vCPU-minutes."]}}